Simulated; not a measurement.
{"formula": "Pd2As", "space_group": "P-62m", "property": "phonon-limited electrical resistivity", "method": {"name": "An attempt at harmonic phonons and their coupling to the electrons by linear response in r²SCAN, without spin–orbit coupling", "program": "dft", "known_error": "In our tests, several metals that have been made had an imaginary phonon in PBEsol, and of the 48 that didn't, three had one in r²SCAN."}, "notes": ["The remaining notes are on the crystal's structure and ground state.", "A real form can lie above another if it is made at high pressure or temperature. DFT can also misrank two forms, as r²SCAN puts rutile above anatase, and hcp Co above bcc."], "caution": "The crystal's structure or ground state is in some doubt; see the notes after the results.", "values": {"resistivity_300K_microohm_cm": null}, "structure": {"cell": {"a": 6.662, "c": 3.663}, "sites": [["Pd", "3f", 0.3943, 0, 0], ["Pd", "3g", 0.7352, 0, 0.5], ["As", "1a", 0, 0, 0], ["As", "2d", "1/3", "2/3", 0.5]], "relaxed_in": "r²SCAN", "starting_structure": "a calculated one from the Materials Project"}, "ground_state": {"method": "r²SCAN", "program": "dft", "energy_above_hull_meV_per_atom": 14, "magnetic_order": "none"}, "notes_on_the_results": {"notes": ["No value is given. In r²SCAN it has an imaginary harmonic phonon, of 2.7i meV at q = (0.33, 0.33, 0) in the reciprocal axes of the cell that is given. The crystal may distort, or be held by its atoms' own motion, or the functional may be wrong. A mode this small can also come from too few k-points. In that phonon, Pd has 87% of the atoms' mean square displacement and As 13%. That displacement is 100% in the plane of a and b. Of the mean square motion between Pd and its nearest neighbours (As), 38% is along the bonds and the rest across them. There were 2 runs, in which the phonons' mesh, the k-points and the Fermi surface's mesh stood for supercells of the following widths. At 13, 27 and 80 Å, some phonons came out imaginary between the calculated wavevectors. At 18, 36 and 109 Å, a calculated phonon was imaginary, at 2.7i meV. For the linear response, the crystal was first relaxed again in r²SCAN, where its volume is 0.1% smaller.", "The remaining notes are on the crystal's structure and ground state.", "Another structure of this formula, a measured one (COD 9012381) in space group Cmc2_1, lies 12 meV per atom below the crystal."]}, "run_times": {"this_property": ["r²SCAN single point, 2 runs (9 atoms): 9 s (112 k-points) and 27 s (896 k-points) on 4 vCPUs (AMD EPYC).", "r²SCAN relaxation (9 atoms, 360 k-points, 4 steps): 24 s on 4 vCPUs (AMD EPYC).", "r²SCAN DFPT electron–phonon coupling with its ground state, Boltzmann resistivity and Eliashberg equations, completed despite an imaginary phonon (9 atoms, 128 k-points, 16-point q-mesh, 3,456-point fine k- and q-mesh): 11 min on 60 vCPUs (Intel Xeon).", "r²SCAN DFPT electron–phonon coupling with its ground state, Boltzmann resistivity and Eliashberg equations, stopped early after an imaginary phonon (9 atoms, 360 k-points, 45-point q-mesh): 9.0 min on 60 vCPUs (Intel Xeon).", "Together these used 20 vCPU-hours."]}}